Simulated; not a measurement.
{"formula": "Cu2In2SeS3", "space_group": "C2", "property": "point defect", "of": {"defect": "Se vacancy"}, "method": {"name": "DD-RSH-CAM supercell at one k-point, with the atoms held where r²SCAN left them after a search in PBEsol, and corrected for its size", "program": "VASP 6.6.1, with our DFT code for the band gap and the permittivities, and pydefect 0.10.1 for the correction", "known_error": "Seven anion vacancies' levels were 0.2 eV from measured ones on average."}, "notes": ["Those differ slightly, which adds to the error of any difference between the runs, and can by itself fail a check.", "The remaining notes are on the crystal's structure and ground state.", "r²SCAN puts Cu's and Ag's filled d levels too high, so such a compound's gap is typically 0.6 to 1.1 eV too narrow, and can close."], "caution": "Some of these results are doubtful; see the notes after them.", "structure": {"cell": {"a": 12.565, "b": 5.593, "c": 5.586, "beta": 116.28}, "sites": [["Cu", "4c", 0.1324, 0, 0.3984], ["In", "4c", 0.1263, 0.4805, 0.8717], ["Se", "2a", 0, 0.7727, 0], ["S", "2b", 0, 0.2086, 0.5], ["S", "4c", 0.25, 0.7368, 0.7243]], "relaxed_in": "r²SCAN", "starting_structure": "a calculated one from the Open Quantum Materials Database"}, "values": {"host_band_gap_eV": 1.5, "stable_charges": [0], "further_charges_may_be_stable": true, "transition_levels": []}, "ground_state": {"method": "r²SCAN", "program": "our DFT code", "energy_above_hull_meV_per_atom": 3, "magnetic_order": "none"}, "notes_on_the_results": {"notes": ["Charges from +2 to 0 were calculated, in a supercell of 48 atoms whose images lie 10.5 Å apart. There, at one mean-value k-point, away from Γ, VASP relaxed six defect structures with PBEsol, and then, with r²SCAN, the best at each charge that the defect held. A relaxation stops, often at its first step in the second functional, once it is predicted to gain under 4 meV more in the first or 8 meV in the second, and that gain is counted. One that runs out of steps may have up to 50 meV left. The size correction (after Kumagai and Oba) uses a static permittivity of 11.1 to 11.9 by axis, from our DFT code's perturbation theory with r²SCAN. That functional gives this crystal a direct gap of only 0.29 eV, so the permittivity is a rough one, from a coarse k-mesh that avoids the points of high symmetry.", "VASP then ran DD-RSH-CAM on one of the defect's structures and on the perfect cell, with the atoms held. Those are the states that were stable in r²SCAN or might become so, and the hybrid hasn't tested any other charge. The valence-band top is the perfect cell's highest level, moved by r²SCAN's step from its k-point to the true top, and the gap of 1.5 eV is DD-RSH-CAM's by our DFT code. DD-RSH-CAM's share of exact exchange falls from 100% at short range to 10% at long range, which is the inverse of the crystal's electronic permittivity, and is half way between at 0.4 Å. In our tests DD-RSH-CAM gives Cu₂O its measured gap, but makes those of CuCl, CuBr and CuI 0.5 to 0.8 eV too wide.", "The defect is neutral at every Fermi level, with no level found in the gap. No positive state was found to be stable in the gap. No negative state was found to be stable in the gap.", "Counting from the valence-band top, the study from r²SCAN's energies, in HSE06's gap of 1.1 eV, has no level in the gap.", "At a charge of 0, its 2 nearest Cu (at first 2.46 Å away) move about 0.45 Å outwards, and its 2 nearest In (at first 2.59 Å away) move about 0.5 Å inwards.", "No run was made at a negative charge, since the search stops where PBEsol shows no level of the defect's own for more electrons, so such a state isn't ruled out."]}, "run_times": {"this_property": ["Our DFT code, r²SCAN DFPT permittivity and Born charges with their ground state (8 atoms, 216 k-points, 1,617-point k-mesh for the density and further k-points of its own for the field's response): 8 s on one H100 GPU.", "Our DFT code, RPA@r²SCAN dielectric matrix at one q-point with its ground state (8 atoms, 4 k-points, 734 empty bands, 150 eV screening cutoff): 14 s on 16 vCPUs (AMD EPYC).", "Our DFT code, DD-RSH-CAM single point (8 atoms, 100 k-points): 2.0 min on 16 vCPUs (AMD EPYC).", "Our DFT code, r²SCAN single point (8 atoms, 48 k-points): 8 s on 4 vCPUs (AMD EPYC).", "Our DFT code, HSE06 single point (8 atoms, 100 k-points): 77 s on 16 vCPUs (AMD EPYC).", "Our DFT code, r²SCAN single point with band energies (8 atoms, 135 k-points, bands at 4 k-points): 17 s on 4 vCPUs (AMD EPYC).", "Our DFT code, r²SCAN DFPT permittivity and Born charges with their ground state (8 atoms, 48 k-points): 1.9 min on 16 vCPUs (AMD EPYC).", "Our DFT code, r²SCAN DFPT Γ-point phonons with their ground state (8 atoms, 48 k-points): 12 min on 16 vCPUs (AMD EPYC).", "pydefect, finite-size charge corrections, 3 runs: 2 s each on 4 vCPUs (Intel Xeon), summing to 6 s.", "Its runs, timed or not, include those on the perfect crystal, and the semilocal search for the defect's structures."]}}